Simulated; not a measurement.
{"formula": "NaY(PO4)F", "space_group": "C2/m", "property": "point defect", "of": {"defect": "O on F's site"}, "method": {"name": "r²SCAN supercell at one k-point, searched from several starting structures in PBEsol, corrected for its size, and set against HSE06's band edges", "program": "VASP 6.6.1, with our DFT code for the band edges and the permittivity, and pydefect 0.10.1 for the correction"}, "notes": ["The remaining notes are on the crystal's structure and ground state.", "The gap in r²SCAN is typically 20 to 30% too narrow, by our tests."], "caution": "Some of these results are doubtful; see the notes after them.", "structure": {"cell": {"a": 8.916, "b": 6.936, "c": 6.472, "beta": 105.99}, "sites": [["Na", "4g", 0, 0.205, 0], ["Y", "4i", 0.2172, 0, 0.6175], ["P", "4i", 0.346, 0, 0.2233], ["O", "4i", 0.2411, 0, 0.992], ["O", "4i", 0.4821, 0, 0.7744], ["O", "8j", 0.1938, 0.3243, 0.6544], ["F", "4i", 0.0192, 0, 0.3096]], "relaxed_in": "r²SCAN", "starting_structure": "a calculated one from the Materials Project"}, "values": {"host_band_gap_eV": 7.52, "stable_charges": [1, 0, -1], "further_charges_may_be_stable": true, "transition_levels": [{"charges": "+1/0", "above_valence_band_eV": 1.43, "below_conduction_band_eV": 6.09}, {"charges": "0/-1", "above_valence_band_eV": 2.3, "below_conduction_band_eV": 5.22}], "formation_energy_with_fermi_level_at_valence_band_top_eV": {"+1": 0.43, "0": 1.86, "-1": 4.16}, "formation_energy_with_fermi_level_in_mid_gap_eV": 0.4, "growth_for_these_energies": {"favours_the_defect": "most", "chemical_potentials_from_elements_at_0_K_eV": {"O": -1.1, "F": -3.43}, "in_equilibrium_with": ["O₂ gas at 1000 K and 1 bar", "solid NaF from the Materials Project", "solid YPO₄ from the Materials Project", "solid YOF from the Materials Project", "solid Na₃Y(PO₄)₂ (structure by analogy)"]}, "opposite_growth": {"chemical_potentials_from_elements_at_0_K_eV": {"O": -3.41, "F": -4.0}, "in_equilibrium_with": ["elemental P", "solid NaF from the Materials Project", "solid YPO₄ from the Materials Project", "solid NaYF₄ from the Materials Project", "solid Na₄P₂O₇ from the Materials Project"], "adds_to_formation_energy_eV": 1.74}, "unpaired_electrons": {"+1": 0, "0": 1, "-1": 0}, "capture_of_a_carrier": {"charge_before": 0, "captures": "electron", "zero_phonon_line_eV": 5.22, "relaxation_energy_eV": 1.59, "mean_phonon_energy_meV": 49, "huang_rhys_factor": null, "classical_barrier_to_nonradiative_capture_eV": null, "emission_peak_if_radiative_eV": 3.63, "emission_width_at_300_K_eV": 0.76}}, "ground_state": {"method": "r²SCAN", "program": "our DFT code", "energy_above_hull_meV_per_atom": 2, "magnetic_order": "none"}, "notes_on_the_results": {"notes": ["Charges from +3 to −1 were calculated, in a supercell of 64 atoms whose images lie 9.5 Å apart. There, at one mean-value k-point, away from Γ, VASP relaxed about 31 defect structures with PBEsol, and then, with r²SCAN, the best at each charge that the defect held. A relaxation stops, often at its first step in the second functional, once it is predicted to gain under 4 meV more in the first or 8 meV in the second, and that gain is counted. One that runs out of steps may have up to 50 meV left. The size correction (after Kumagai and Oba) uses a static permittivity of 8.4 to 12.1 by axis.", "Aligned by the mean electrostatic potential, HSE06's valence-band top lies 0.84 eV below r²SCAN's, and its conduction-band bottom 0.23 eV above r²SCAN's, whose gap is 6.44 eV with the supercell's settings. Unless it is said below, a deep level stays put while those edges move, so its depth changes by that edge's shift.", "It isn't clear whether one of its orbitals shifts with a band edge from r²SCAN to HSE06, which leaves its level (+2/+1) unsettled.", "At a charge of −1, it has 2 Y at 2.11 Å, 2 Na at 2.32 Å, 1 O at 2.68 Å and 1 F at 2.68 Å, where F had 2 Y at 2.28 Å, 2 Na at 2.42 Å, 1 F at 2.58 Å and 1 O at 2.59 Å. At a charge of 0, with one unpaired electron and 85% of the atoms' spin on one O, it has 2 Y at 2.30 to 2.33 Å, 2 Na at 2.44 Å, 3 O at 2.62 to 2.77 Å and 1 F at 2.66 Å, where F had 2 Y at 2.28 Å, 2 Na at 2.42 Å, 1 F at 2.58 Å and 3 O at 2.59 to 2.79 Å. At a charge of +1, it has 1 O at 1.49 Å, 2 Na at 2.23 Å and 1 Y at 2.35 Å, where F had 2 Y at 2.28 Å, 2 Na at 2.42 Å, 1 F at 2.58 Å and 1 O at 2.59 Å (of which 1 Y is now 3.74 Å away and 1 F is now 3.22 Å away), and lies 1.4 Å off the site. At a charge of +2, with one unpaired electron and 54% of the atoms' spin on two O, it has 1 O at 1.40 Å and 2 Na at 2.29 Å, where F had 2 Y at 2.28 Å, 2 Na at 2.42 Å, 1 F at 2.58 Å and 1 O at 2.59 Å (of which 2 Y are now 2.49 to 3.78 Å away and 1 F is now 3.27 Å away), and lies 1.4 Å off the site.", "These energies put the crystal 2 meV per atom above its competing phases of other formulas, which is within the functional's error, so it is taken as level with them, which narrows the chemical potentials' range or fixes them.", "At a charge of 0 the defect can capture an electron from the conduction-band bottom, which frees 5.22 eV. The atoms then move, by 2.8 amu^½ Å in mass-weighted distance, and give 1.59 eV to phonons, so the emission peaks at 3.63 eV. Of that relaxation, 0.56 eV is the correction for the cell's size, mostly for the ions' polarisation beyond it. The motion and its forces are only those within the cell. By the forces that set off that motion, the phonons' mean energy is 49 meV. That makes the band 0.66 eV wide at half its height in the cold, and 0.76 eV at 300 K. The classical barrier to capture and the Huang–Rhys factor are too sensitive to the small forces that were left on the initial structure to be given. Any error in HSE06's gap passes into these energies. Stiff modes rule the phonons' mean energy, so a Huang–Rhys factor made from it would be a lower bound. The electron is taken from its band's edge, though by this method it first traps itself in this crystal, by 0.38 eV, which would lower the zero-phonon line by as much. In our tests in GaN, this method's emission peaks were 0.15 to 0.9 eV too low.", "The energy at a charge of +2 turns on whether one of its orbitals shifts with a band edge from r²SCAN to HSE06, so neither that nor its levels are settled. Whether a charge more positive than +1 is stable isn't known, since that turns on an energy that this method can't give.", "These numbers aren't settled, and are only for information. With the Fermi level at the valence-band top, the formation energy came out at 4.73 eV at a charge of +3 and −0.05 eV at +2. Counted from the valence-band top, the runs put the level (+2/+1) at 0.48 eV.", "F₂ and O₂ are taken as no richer than at 1000 K and 1 bar, and all else is at 0 K. With the Fermi level less than 3.36 eV below the conduction-band bottom its energy is below zero, so it would form until it had pushed the Fermi level back.", "Only the nearest neighbours are listed, so longer bonds may be left out. HSE06 often makes so wide a gap too narrow, by a few tenths of an eV or, in the widest, by over 2 eV, so levels may lie further from one edge or both than is given, and one just inside the true gap may be missed. The edges' error also passes into the formation energies of charged states, and of those with a shallow or localised carrier.", "At positive charges the search also started with this O bonded to a neighbouring atom. Where that left a charge with several likely forms, r²SCAN relaxed each, and chose among them. A lower form that none of the starts leads to isn't ruled out."], "on_the_method": {"known_error": "This sort of defect wasn't checked systematically, but donors' levels deeper than 0.1 eV were 0.4 eV from measured ones on average, and anion vacancies' 0.6 eV; formation energies were 0.5 eV off for Schottky and Frenkel pairs, nearly all in halides, and a like calculation of neutral oxygen vacancies was 0.8 eV off."}}, "run_times": {"this_property": ["Our DFT code, r²SCAN single point (16 atoms, 48 k-points): 9 s on 4 vCPUs (Intel Xeon).", "Our DFT code, HSE06 single point with band energies (16 atoms, 30 k-points, bands at 2 k-points): 37 s on 16 vCPUs (Intel Xeon).", "Our DFT code, r²SCAN single point with band energies (16 atoms, 100 k-points, bands at 4 k-points): 13 s on 4 vCPUs (Intel Xeon).", "Our DFT code, r²SCAN DFPT Γ-point phonons, permittivity and Born charges with their ground state (16 atoms, 48 k-points, further k-points of its own for the field's response): 28 s on 16 vCPUs (AMD EPYC).", "pydefect, finite-size charge corrections, 33 runs: 2 to 5 s each on 4 vCPUs, summing to 98 s.", "Its runs, timed or not, include those on the perfect crystal, and any on an element, but not those behind its hull of competing phases."]}}